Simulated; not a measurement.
{"material": "amorphous Al₅₀Ta₅₀ oxide", "family": "optical oxide films and glasses", "design": {"base": "Ta", "second": "Al", "second_percent": 50, "third": null, "third_percent": 0, "fourth": null, "fourth_percent": 0}, "nominal_atomic_percent": {"Al": 16.67, "O": 66.67, "Ta": 16.67}, "method": "The learned potential PET-MAD-S 1.6 cooled 6 melts of about 102 atoms (starting temperature 3900 to 4300 K) at 85 to 96 K/ps, with its pressure corrected to DFT's, to 45% of their starting temperature, and then to 300 K in a few ps. r²SCAN+rVV10 then relaxed each glass's atoms and volume at 0 K. Springs kept the hot anions from pairing. So fast a quench leaves more disorder than a real glass has, and the composition may really crystallise or unmix. VASP then calculated the cells in r²SCAN+rVV10 at one k-point, without spin. A cell counts as relaxed if no force is over 0.15 eV/Å. A learned potential proposes how the ions follow a strain or a field, and directions in which it slides are pinned. That can leave one cell's modulus a fifth too high. The moduli are Voigt's averages, an upper bound. Neighbours are counted within 1.32 times the cation's usual distance to its three nearest anions, and their means are over the cations. The mean bond length averages each kind of bond's median. The formation energy is from the elements' crystals and molecules, whose runs had their own cutoff and k-meshes, with no correction. The electrons' responses are plain r²SCAN's. The spectrum is of independent electrons on a finer mesh, with the empty bands raised by HSE06's shift. Tauc's line is fitted where α is 30,000 to 200,000 per cm, and no gap is given where it ends well below the cells' lowest transitions. The index is at 633 nm, from ε∞ in a finite field, with that spectrum's dispersion.", "check_against_measurements": {"summary": "Against measurements on dense films and bulk glasses of oxides and oxynitrides, this method's mean error, and its root-mean-square error in a change, were: density 1% low and 5% (45 cases); Young's modulus 18% low and 21% (29 cases); index 1% high and 3% (34 cases); dielectric constant κ 3% low and 37% (76 cases); Tauc gap 13% low and 23% (31 cases, and 1 with no value). Over amorphous materials of all sorts, they were 1% high and 2% for 50 bond lengths, and 1% high and 13% for 53 coordination numbers. No formation energy or thermal conductivity was compared.", "properties": {"density": {"bar": "met", "least_change_taken_as_resolved": "12%"}, "Young's modulus": {"bar": "missed, with an error in a change of 21% (23% among films), against a bar of 11% and 64% for predicting no change", "least_change_taken_as_resolved": "26%"}, "refractive index": {"bar": "missed, with an error in a change of 4.1% among films, against a bar of 3.5% and 19% for predicting no change", "least_change_taken_as_resolved": "7%"}, "dielectric constant κ": {"bar": "missed, with an error in a change of 37% (45% among films), against a bar of 15% and 90% for predicting no change", "least_change_taken_as_resolved": "57%"}, "Tauc gap": {"bar": "missed, with an error in a change of 23%, against a bar of 9% and 39% for predicting no change", "least_change_taken_as_resolved": "26%"}, "mean bond length": {"bar": "missed, with an error in a change of 2.7% among films, against a bar of 2% and 22% for predicting no change", "least_change_taken_as_resolved": "4%"}, "mean coordination number": {"bar": "missed, with an error in a change of 13% (15% among films), against a bar of 10% and 69% for predicting no change", "least_change_taken_as_resolved": "17%"}}}, "density_g_per_cm3": {"mean": 5.918, "standard_error": 0.103, "cells": 6}, "youngs_modulus_gpa": {"mean": 109.21, "standard_error": 8.295, "cells": 6}, "refractive_index": {"mean": 1.904, "standard_error": 0.024, "cells": 4}, "static_dielectric_constant": {"mean": 11.727, "standard_error": 0.715, "cells": 4}, "tauc_gap_ev": {"mean": 4.929, "standard_error": 0.019, "cells": 4}, "mean_coordination": {"mean": 5.093, "standard_error": 0.057, "cells": 6}, "mean_bond_length_angstrom": {"mean": 1.894, "standard_error": 0.005, "cells": 6}, "formation_energy_ev_per_atom": {"mean": -3.092, "standard_error": 0.008, "cells": 6}, "reuss_lower_bound_on_youngs_modulus_gpa": 99.723, "neighbours": {"Al": {"O": {"number": 4.569, "median_distance_angstrom": 1.804}}, "O": {"Al": {"number": 1.142, "median_distance_angstrom": 1.804}, "Ta": {"number": 1.404, "median_distance_angstrom": 1.967}}, "Ta": {"O": {"number": 5.618, "median_distance_angstrom": 1.967}}}, "spectrum": {"note": "Near and below the gap it includes the defect states that so fast a quench leaves.", "photon_energy_ev": [3.9, 4.4, 4.9, 5.4, 5.9, 6.4, 6.9, 7.4, 7.9], "epsilon_2": [0.0, 0.0, 0.02, 0.352, 1.311, 2.6, 3.414, 3.831, 3.784]}, "notes_on_the_results": {"remarks": ["HSE06's highest filled and lowest empty levels at Γ, which may be a defect's, lie 4.87, 4.63, 4.81, 4.96 eV apart in the cells. It puts the six levels on each side of the gap 1.11 eV further apart, on average, than r²SCAN does.", "Tauc's line is fitted to the cells' mean r²SCAN spectrum of independent electrons, raised by that much, where α is 30,000 to 200,000 cm⁻¹. α first reaches 10,000 cm⁻¹ at 5.10 eV and 100,000 cm⁻¹ at 5.70 eV.", "The cells' own indices are 1.888, 1.934, 1.842, 1.950, and those cells' mean density is 5.928 g/cm³."]}, "run_times": ["melt and quench on the learned potential PET-MAD-S 1.6 (with VASP's single points, to correct its pressure), 5 runs (102 atoms): 3,236 to 5,964 s each on 4 vCPUs (AMD EPYC, Intel Xeon).", "r²SCAN+rVV10 relaxation in VASP, 6 runs (102 atoms): 278 to 3,639 s each on 16 vCPUs (AMD EPYC, Intel Xeon).", "r²SCAN response to a field in VASP, 4 runs (102 atoms): 949 to 2,252 s each on 16 vCPUs (AMD EPYC, Intel Xeon).", "r²SCAN response to a field in VASP (again, by damped steps, as the Born charges had missed their sum rule), 2 runs (102 atoms): 1,532 to 3,707 s each on 16 vCPUs (AMD EPYC, Intel Xeon).", "r²SCAN+rVV10 force constants in VASP, 4 runs (102 atoms): 444 to 762 s each on 16 vCPUs (AMD EPYC, Intel Xeon).", "r²SCAN+rVV10 elastic constants in VASP, 6 runs (102 atoms): 669 to 1,318 s each on 16 vCPUs (AMD EPYC, Intel Xeon).", "HSE06 levels in VASP, 4 runs (102 atoms): 166 to 359 s each on 16 vCPUs (AMD EPYC, Intel Xeon).", "r²SCAN optical spectrum in VASP, 4 runs (102 atoms): 532 to 1,013 s each on 16 vCPUs (AMD EPYC, Intel Xeon).", "melt and quench on the learned potential PET-MAD-S 1.6 (102 atoms): 5,480 s on 4 vCPUs (Intel Xeon)."]}